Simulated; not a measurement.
{"property": "capture of carriers at a defect's level", "host": "α-quartz SiO₂", "formula": "SiO2", "space_group": "P3_221", "defect": "C on a site of Si next to N on a site of O", "symbol": "C_Si–N_O", "level": "(+1/0)", "method": "Every value is calculated by DFT, and not measured, in our plane-wave PAW DFT code. Each is under its method's name: the screened hybrid HSE06; DD-r²SCAN, which is r²SCAN with a share of 1/ε∞ = 0.417 of unscreened exact exchange; the middle-range hybrid HISS; or plain r²SCAN, whose gap is too narrow. The cell has 144 sites, on r²SCAN's lattice, with one mean-value k-point and smooth cutoffs centred on 510 eV (HSE06 and HISS) and 540 eV (DD-r²SCAN and r²SCAN). Each charge's start came from a search of many sites, shapes and spins in r²SCAN and HSE06, on an earlier build. HSE06 relaxed those starts. To find two states that a downhill path joins, one charge's structure is then given the other charge and relaxed. Each method relaxed both states at those spins, and followed each along the line through the minima, with closed shells kept unpolarised. Lower electronic states were searched for at both minima's structures, and not at the other points. The points take a looser SCF tolerance than the default, which moved a test's energy by under 0.2 meV. Where the carrier leaves its orbital on the defect, the difference of the two curves is extended as a straight line. Levels have Kumagai and Oba's correction (Phys. Rev. B 89, 195205), and count from that method's own band edges. The ions beyond the cell are added, as a second vibration that a point charge displaces, to the relaxation energies, Huang–Rhys factors, light, barriers and cross-sections. Cross-sections follow Alkauskas, Yan and Van de Walle (Phys. Rev. B 90, 075202), on each method's anharmonic curves. All take HSE06's electron–phonon coupling with the bands within 26 meV of the edge, uncorrected for the cell's charge, and a point charge's Sommerfeld factor at HSE06's harmonic mean mass. That analysis is by our own code. There is no spin–orbit coupling, dispersion term, vibrational entropy or narrowing of the gap by vibrations.", "lab_check": {"result": "This kind missed most of the marks that were set before it was compared with measurements. Only its levels passed. The figures are HSE06's, mostly for Si, Ge and GaN, and no gate oxide or silicon nitride was checked.", "levels": "Passed in HSE06 and DD-r²SCAN, and missed in the other two. 55 of 57 were found, and missed by 0.13 eV on average (10% of the gap), and by up to 0.67. DD-r²SCAN's missed by 0.13, HISS's by 0.18 and r²SCAN's by 0.28. Differences within a host missed by 0.14 eV, which is 90% of their mean size, though those over 0.2 eV had the right sign in 93% of pairs. The only three in oxides (Ga₂O₃ and ZnO) were all about 0.4 eV too shallow (34 to 71% of their depth). HSE06's gaps of GaN and AlN are 8% too narrow, and the other hybrids' 5 to 16% too wide. Oxides' gaps may be further off.", "relaxation_energies": "Missed. 20 were too large by 0.17 eV on average (53% of the measured mean), as an offset and not a factor, and the other hybrids' were larger still. In GaN about 0.07 eV of that comes from how the measured ones are defined. Changes within a host were good to 28%, and those over 0.1 eV had the right sign in 96% of pairs. Ten phonon energies were 37% too low, largely as they leave out the ions beyond the cell.", "light": "Missed. All 16 energies were too low, by 0.45 eV on average (17%; DD-r²SCAN's missed by 12% and HISS's by 11%) and by up to 1.3 in ZnO, though changes over 0.2 eV within a host all had the right sign. Ten widths in GaN were within 11% on average, but their order was unreliable.", "cross_sections": "Missed badly. 30 of 44 got a value. The 16 that release under three times their relaxation energy were off by a median factor of 10, and by up to 10⁵. The other 14 were off by a median factor of about 6,000, and by up to 10¹⁰ or more, nearly all too low, as were all 7 at attractive centres.", "barriers": "Missed. The cross-sections' own had a value for only 11, which missed by 0.02 eV on average, or as much as their size. Of the 16 classical barriers on the curves, 8 were under 0.1 eV, and the rest were 0.12 to 2.3 eV. So a high barrier or a small cross-section here doesn't show that the real capture is slow."}, "known_error": "A random sample, of 69 levels of 25 defects, was repeated in HSE06 in a cell about twice as large, at one k-point. In gaps over 2 eV the levels moved by 0.3% of the gap on average, the relaxation energies by 1.5% of their mean and the barriers by 5% of theirs. In narrower gaps those were 1.3%, 7% and 27%, the last mostly in a few cases. Cross-sections typically moved under twofold, but at worst by over 10⁵ (in Ge). By the later, fuller set of those repeats, about one in nine distances between the minima, and one in seven Huang–Rhys factors, moved by 10% or more. Searching 26 crossings in all coordinates changed their barriers by about 20% of their mean, and lowered 5 by over 0.1 eV. In a small cell, VASP's HSE06 repeated 172 sums of the two relaxation energies to 0.3% of their mean in the wider gaps, and to 0.5% in the narrower. In one more it ended in another electronic state, and was 55% higher. A barrier that rests on an extended curve is rough. Searching 61 defects again, with three times the random moves, found a lower state at 7 of their 183 stable charges (4%).", "definitions": "Q is the mass-weighted distance along the straight line from the higher charge's minimum (x = 0) to the lower's (x = 1). A charge's relaxation energy is its energy at the other's structure above its own minimum. Its phonon energy is from the cell's curvature along Q about that minimum, and its Huang–Rhys factor counts the phonons in its relaxation. A barrier on the curves is the least classical energy at which the two states meet, with the carrier at its band's edge. Tunnelling or a crossing off the line can make a real activation energy far lower, and a repulsive centre's field adds to it. Marcus's is (released − λ)²/4λ, for the mean relaxation energy λ, where the two are within twofold. A capture is inverted if it releases more than the final charge's relaxation energy. Light's energies are vertical ones, between the level and that band's edge. They're given where they lie in the gap and both charges keep the carrier on the defect, and don't show that it glows. A width is at half height, for a Gaussian. It takes one vibration along the line for all those in the cell, and so is narrower than they would give wherever soft and stiff ones both take part. A cross-section is for direct capture by many phonons alone, into one final structure, and is the coefficient over √(3kT/m), with the density-of-states mass. It leaves out capture through excited or hydrogen-like states, other vibrations, Auger capture and light, so a real one can be far larger. The carrier is taken to be in its band, though many oxides trap holes by themselves. A host's atom between the sites, with an empty site beside it, has sometimes just swung aside by about 1 Å, with its bonds whole. A small v is a vacancy.", "notes_with_values_in_HSE06_unless_they_name_another_method": ["Some of these results are doubtful; see the notes after them."], "band_gap_eV": {"HSE06": 7.82, "DD-r²SCAN": 10.58, "HISS": 8.97, "r²SCAN": 6.61}, "level_above_valence_band_eV": {"HSE06": 2.87, "DD-r²SCAN": 4.23, "HISS": 3.53, "r²SCAN": 1.72}, "distance_between_the_minima_u½Å": {"HSE06": 10.56, "DD-r²SCAN": 11.45, "HISS": 11.25, "r²SCAN": 10.01}, "longest_move_of_an_atom_Å": {"HSE06": 1.45, "DD-r²SCAN": 1.53, "HISS": 1.52, "r²SCAN": 1.39}, "part_of_each_relaxation_energy_from_ions_beyond_the_cell_eV": 0.33, "states": [{"charge": 1, "net_spin_μB": 0, "structure_in_HSE06": "One O lies between the sites, with 1 N at 1.38 Å and 1 Si at 1.69 Å. One C lies 0.52 Å from a 4-fold site of Si, with 2 O at 1.27 to 1.28 Å and 1 N at 1.33 Å. One N lies 0.87 Å from a 2-fold site of O, with 1 C at 1.33 Å, 1 O at 1.38 Å and 1 Si at 1.88 Å. A 2-fold site of O is empty, 1.31 Å from the O, 2.04 Å from the C and 1.87 Å from the N.", "relaxation_is_a_rough_one_from_an_extended_curve_in": "r²SCAN", "relaxation_energy_eV": {"HSE06": 3.83, "DD-r²SCAN": 4.95, "HISS": 4.77, "r²SCAN": 2.68}, "phonon_energy_meV": {"HSE06": 32, "DD-r²SCAN": 34, "HISS": 34, "r²SCAN": 31}, "Huang_Rhys_factor": {"HSE06": 110.0, "DD-r²SCAN": 140.0, "HISS": 130.0, "r²SCAN": 79.0}}, {"charge": 0, "net_spin_μB": 1, "structure_in_HSE06": "One C lies 0.65 Å from a 4-fold site of Si, with 1 N at 1.26 Å and 2 O at 1.33 Å. One N lies 0.33 Å from a 2-fold site of O, with 1 C at 1.26 Å and 1 Si at 1.70 Å. Those two atoms are 1.26 Å apart.", "relaxation_energy_eV": {"HSE06": 3.91, "DD-r²SCAN": 4.29, "HISS": 3.98, "r²SCAN": 4.09}, "phonon_energy_meV": {"HSE06": 22, "DD-r²SCAN": 23, "HISS": 22, "r²SCAN": 22}, "Huang_Rhys_factor": {"HSE06": 170.0, "DD-r²SCAN": 170.0, "HISS": 170.0, "r²SCAN": 170.0}}], "electron_capture": {"reaction": "C_Si–N_O(+1) + e⁻ → C_Si–N_O(0)", "centre": "attractive", "energy_released_eV": {"HSE06": 4.95, "DD-r²SCAN": 6.35, "HISS": 5.44, "r²SCAN": 4.89}, "barrier_on_the_curves_eV": {"HSE06": "not found, as the level stops moving", "DD-r²SCAN": "not found, as the level stops moving", "HISS": "not found, as the level stops moving", "r²SCAN": "not found, as the level stops moving"}, "Marcus's_barrier_eV": {"HSE06": 0.08, "DD-r²SCAN": 0.16, "HISS": 0.06, "r²SCAN": 0.17}, "emitted_light_eV": {"HSE06": 1.04, "DD-r²SCAN": 2.06, "HISS": 1.46, "r²SCAN": 0.8}, "no_cross_section": "The curves give none."}, "hole_capture": {"reaction": "C_Si–N_O(0) + h⁺ → C_Si–N_O(+1)", "centre": "neutral", "energy_released_eV": {"HSE06": 2.87, "DD-r²SCAN": 4.23, "HISS": 3.53, "r²SCAN": 1.72}, "Marcus's_barrier_eV": {"HSE06": 0.06, "DD-r²SCAN": 0.01, "HISS": 0.04, "r²SCAN": 0.2}, "absorbed_light_that_frees_the_carrier_eV": {"HSE06": 6.78, "DD-r²SCAN": 8.52, "HISS": 7.52, "r²SCAN": 5.8}, "no_cross_section": "No usable electron–phonon coupling was obtained."}, "agreement_between_methods": {"the_level_lies": {"in the gap's lower half": "HSE06, DD-r²SCAN, HISS and r²SCAN"}, "the_electron's_capture_is": {"inverted": "HSE06, DD-r²SCAN, HISS and r²SCAN"}, "the_hole's_capture_is": {"not inverted": "HSE06, DD-r²SCAN, HISS and r²SCAN"}, "range_of_λ_among_the_hybrids_as_percent_of_its_mean": 17}, "atoms_in_HSE06": {"orbital_that_takes_the_carrier": "By Löwdin's projections at x = 0.5 and one k-point, which can make like atoms differ, it has 41% on O1 (mostly p), 35% on N1 (mostly p) and 5% on C1 (mostly p), and 0% on the half of the atoms that is furthest from the defect.", "bonds_and_near_distances_that_change_most_Å_from_+1_to_0": ["O1–N1 1.382 → 2.728", "Si2–N1 1.879 → 1.700", "C1–N1 1.335 → 1.262", "Si3–O2 1.697 → 1.634", "O2–C1 1.271 → 1.327", "O3–C1 1.278 → 1.334"], "columns": "atom | place at x = 0, in Å from the defect's middle | move to x = 1, in Å | moments at x = 0 and 1, in μB | Bader charges likewise", "nearest_atoms": ["O1 | -0.48 0.61 0.63 | 0.08 -1.42 0.28 | 0.00 0.81 | -0.97 -0.92", "C1 | 0.96 -0.37 -0.73 | 0.10 0.36 -0.11 | 0.00 0.01 | 2.19 2.17", "N1 | -0.11 0.43 -0.69 | 0.48 0.62 -0.25 | 0.00 0.09 | -0.90 -1.69", "O2 | 1.71 -0.53 0.28 | 0.41 0.43 -0.32 | 0.00 0.00 | -1.43 -1.46", "O3 | 1.12 -1.00 -1.83 | -0.28 -0.08 0.24 | 0.00 0.00 | -1.42 -1.43", "Si1 | -1.88 -0.01 1.33 | -0.01 -0.39 0.13 | 0.00 0.04 | 3.33 3.33", "Si2 | -0.79 1.55 -2.04 | 0.10 0.14 -0.05 | 0.00 0.01 | 3.31 3.31", "Si3 | 2.97 -0.54 1.42 | 0.04 0.11 -0.13 | 0.00 0.00 | 3.35 3.35"]}, "curves_in_HSE06": {"columns": "x | Q in u½Å | the cell's energy in eV above its own minimum, of C_Si–N_O(+1) | of C_Si–N_O(0). Brackets mark a point that the curve leaves out, as one charge's electrons are changing their state there or before it, and a dash one that wasn't obtained.", "points": ["-0.39 | -4.16 | 2.594 | (5.879)", "-0.29 | -3.10 | 1.411 | 5.047", "-0.20 | -2.09 | 0.614 | 4.384", "-0.10 | -1.09 | 0.161 | 3.909", "0.00 | 0.00 | 0.000 | 3.581", "0.10 | 1.06 | 0.135 | 3.379", "0.20 | 2.11 | 0.498 | 3.091", "0.30 | 3.17 | 1.009 | 2.555", "0.40 | 4.22 | 1.568 | 1.909", "0.50 | 5.28 | 2.086 | 1.326", "0.60 | 6.34 | 2.509 | 0.858", "0.70 | 7.39 | 2.828 | 0.495", "0.80 | 8.45 | 3.069 | 0.228", "0.90 | 9.50 | 3.268 | 0.060", "1.00 | 10.56 | 3.494 | 0.000", "1.16 | 12.20 | 3.985 | 0.161", "1.30 | 13.69 | 4.617 | 0.617", "1.44 | 15.20 | (5.457) | 1.414", "1.58 | 16.74 | – | 2.613"]}, "host_crystal": {"primitive_cell_Å": ["4.9192 0.0000 0.0000", "-2.4596 4.2602 0.0000", "0.0000 0.0000 5.4160"], "supercell_matrix": [[-2, 1, 0], [-2, -3, 0], [2, 1, 2]], "nearest_image_Å": 13, "means_over_directions_in_r²SCAN": {"optical_permittivity": 2.4, "static_permittivity": 4.5, "mean_longitudinal_optical_phonon_meV": 124}, "masses_of_one_band_and_valley_in_HSE06": {"electron": {"density_of_states": 0.49, "harmonic_mean": 0.49}, "hole": {"density_of_states": 4.2, "harmonic_mean": 3.0}}}, "notes_on_the_results": {"notes_with_values_in_HSE06_unless_they_name_another_method": ["At the other charge's structure C_Si–N_O(+1) has a lower electronic state than the one whose values are given: by 1.27 eV in HSE06 (net spin 2 μB), 2.69 eV in DD-r²SCAN (net spin 2 μB) and 2.14 eV in HISS (net spin 2 μB).", "This C_Si–N_O(0) lies 0.70 eV above the lowest that was found at that charge, and so is metastable. The level between the two charges' lowest states is at 2.17 eV from the valence band's edge.", "In HSE06, DD-r²SCAN, HISS and r²SCAN the level stops moving along the line before it reaches the conduction band. An excited state, which an extended curve may follow, or other motions could still take it there, so this doesn't show that electrons are captured slowly.", "In HSE06, DD-r²SCAN, HISS and r²SCAN the carrier moves to other atoms on the way to the conduction band, and the curves follow it. Its first orbital might still reach the band.", "In HSE06, DD-r²SCAN, HISS and r²SCAN an atom moves by over 0.6 Å, so one straight vibration describes the change only roughly.", "A level that involves a strongly relaxed state can depend on the cell. "]}, "run_times": ["HSE06 relaxation and search for lower electronic states in our DFT code, 4 runs (144 atoms): 21 to 46 s each on one H100.", "HSE06 in our DFT code: both charges' relaxations, the points of both curves, and the searches for lower electronic states (144 atoms): 218 s on one H100.", "HSE06 relaxation of the perfect supercell, and band edges in the primitive cell, in our DFT code (144 atoms): 15 s on one H200.", "HSE06 electron–phonon couplings with the band edges in our DFT code (144 atoms): 47 s on one H100.", "DD-r²SCAN in our DFT code: both charges' relaxations, the points of both curves, and the searches for lower electronic states (144 atoms): 323 s on one H100.", "DD-r²SCAN relaxation of the perfect supercell, and band edges in the primitive cell, in our DFT code (144 atoms): 14 s on one H200.", "HISS in our DFT code: both charges' relaxations, the points of both curves, and the searches for lower electronic states (144 atoms): 295 s on one H100.", "HISS relaxation of the perfect supercell, and band edges in the primitive cell, in our DFT code (144 atoms): 24 s on one H200.", "r²SCAN in our DFT code: both charges' relaxations, the points of both curves, and the searches for lower electronic states (144 atoms): 855 s on 32 vCPUs (AMD EPYC 9755).", "r²SCAN relaxation of the perfect supercell, and band edges in the primitive cell, in our DFT code (144 atoms): 10 s on 32 vCPUs (AMD EPYC)."]}